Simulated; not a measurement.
{"title": "H• breaking the Ge–Si back bond of (*Ge)(*Si)(*SiH)GeH, from the Ge side, on Si₀.₅Ge₀.₅(100)-(2×1), with one H on each dimer atom, at site 5", "sort": "a radical's attack on a back bond", "process": "chemical etching, by neutral molecules or atoms in a vacuum, with no ions, light or solvent", "equation": "(*Ge)(*Si)(*SiH)GeH + H(g) → (*Ge)(*SiH)GeH₂ + *Si•", "notation": "A star marks an atom that is bound to the rest of the solid, a dot a dangling bond, and (g) one molecule or atom in the gas.", "surface": "Si₀.₅Ge₀.₅(100)-(2×1), with one H on each dimer atom.", "molecules": ["H, hydrogen atom"], "series": [{"series": "A radical breaks one of a surface atom's bonds (the etchant: H; the surface: Si₀.₅Ge₀.₅(100)-(2×1), with one H on each dimer atom; the site: 5; the atom's end groups: H; the atom's bonds to the solid: 3; the atom that the radical attacks: the reacting one; the kind of bond: one to the solid)", "what_changes": "the bond", "here": "to *Si (a back bond)"}, {"series": "A radical breaks one of a surface atom's bonds (the etchant: H; the atom's end groups: H; the atom's bonds to the solid: 3; the atom that the radical attacks: the reacting one; the kind of bond: one to the solid)", "what_changes": "the surface and its site, and where an atom has unlike bonds the one that breaks", "here": "Si₀.₅Ge₀.₅(100)-(2×1), with one H on each dimer atom; site 5; (*Ge)(*Si)(*SiH)GeH; bond to *Si (a back bond)"}, {"series": "A radical breaks one of a surface atom's bonds (the etchant: H; the surface: Si₀.₅Ge₀.₅(100)-(2×1), with one H on each dimer atom; the site: 5; the atom's end groups at first: H; the atom that the radical attacks: the reacting one; the kind of bond: one to the solid; the earlier steps' gas: H₂)", "what_changes": "the number of earlier steps on that atom, and where an atom has unlike bonds the one that breaks", "here": "0, (*Ge)(*Si)(*SiH)GeH, bond to *Si (a back bond)"}], "method": {"slab": "The slab was cut from the bulk crystal, with 7 atomic layers and an H-capped back. The lowest 2 layers and their H are held. For this record DFT relaxed all but the 32 held atoms of the slab's 80 (Ge₂₈Si₂₈H₂₄), in a periodic cell of 11.07 by 11.07 Å at 90° (1.22 nm²) that is 25 Å high. The cell's sides and the held atoms' places were set beforehand, with our DFT code, another plane-wave PAW code.", "dft": "Plane-wave PAW DFT in VASP 6.6.1, with a cutoff of 500 eV, a 2×2 mesh of k-points shifted from Γ by 0.5 and 0.5 of a step, Gaussian smearing of 0.01 eV and a dipole correction. Each gas is one molecule in a box, at the same cutoff. The PAW datasets are VASP's Ge_GW, Ge_d, H_GW and Si, whose projectors are applied in real space on slabs. Of an element's two, the one with the d shell as valence is for its atoms in the bonds that the search named, those that leave, those bound to N, O or F before the step, and a gas's. Structures were converged on r²SCAN+rVV10's own forces, to 0.03 eV/Å unless a doubt says otherwise, by our optimiser, in which a learned potential only chooses the next point. Each energy is then a single point from a fresh start, with its total moment held at a whole number. Where a closed shell on a slab had orbitals that polarise easily, or a narrow gap, a start with opposed moments was tried too, and a triplet if that won, if the gap was narrow or, in r²SCAN+rVV10, if one atom had filled and empty levels close together. A molecule with a small gap was tried at other total moments. Other methods began from r²SCAN+rVV10's moments, and on a slab kept an open shell's total. The lowest state is given, and that search can miss a lower one. The values in HSE06-D3(BJ), rev-vdW-DF2 and RPBE are such single points on r²SCAN+rVV10's structures, and not those methods' own minima or saddles. RPBE has no dispersion term, so can put a state that dispersion binds, as it does a large adsorbed molecule, far too high. Short launches in RPBE start each run, seed its spins, and print the charges of r²SCAN+rVV10's orbitals, which they then hold still. Their energies and forces, of which VASP can warn, aren't used. HSE06's exact exchange is on VASP's coarser grid (PRECFOCK = Fast), which by an estimate puts about 1% of such cases off by 0.02 to 0.05 eV, or over 10% of a small value.", "search": "Paths were searched with the potential PET-MAD (PET-MAD-S 1.6, learned from r²SCAN without spin), with D3(BJ) added. From 1 choice of reacting atoms it relaxed 80 poses with the bonds half made, tried to climb from 4 of them to saddles, and drove the bonds from 26 other starts, and found 0 paths. The lowest paths, if any, were then tried in DFT. A lower path, or another reaction altogether, may exist. Any barrier between the gas and the path's start wasn't searched for in DFT. Beside those counts, a second search from 25 new starts, with another learned potential, offered DFT no further path. Paths that begin after some other reaction were refused. The lowest product was also sought by a second search, from new starts. Products with no other broken bond were also sought from every side of the bond. The searches for paths gave DFT none of this step. In a further try DFT led the etchant to the bond along 5 open lines, which PET-MAD had helped to choose. On a line, one of the etchant's atoms was held near points 0.2 Å apart while the rest relaxed roughly, and was then let go. Saddles were sought freely from the humps of any line that ended as asked. Of 5 starts, 2 gave the step's new bonds with no other change, and 3 took the etchant to another atom or bond. The path that is given came from that try.", "clusters": "A value “on a cluster” is the slab's in HSE06-D3(BJ), plus the named method's less HSE06-D3(BJ)'s on H17Ge3Si6, which is cut from each structure around the reacting atoms, with H on its 12 cut bonds. A gas is its own cluster. Those runs are PySCF's, all-electron and scalar-relativistic (X2C), with density fitting and no counterpoise correction. The functionals are in x2c-TZVPPall with added diffuse functions, and the VV10 and rVV10 terms are evaluated on densities that were converged without them. Whatever the cluster leaves out, such as most of a molecule's binding by dispersion, stays the hybrid's. As a test of the cut, the change from r²SCAN+rVV10 to HSE06-D3(BJ) in the reaction energy differs by 0.04 eV between cluster and slab, or 4% of that value. In six steps of deposition, ωB97M-V's values on a cluster lay a mean 0.07 eV (6%) from its values on the whole slab in our DFT code, mostly binding more, and 0.19 eV (25%) for one adsorption.", "zero_point_terms": "They are harmonic, from the vibrations of 11 atoms at and around the reacting bonds, with all the others held. DFT's are from central differences of 0.03 Å, which soften the turning of an X–H, so that a free H₂'s or HF's reads up to about 200i cm⁻¹. "}, "known_errors": ["For five abstractions of H from silanes and germane by H or Br atoms in the gas, whose measured activation energies are 0.03 to 0.22 eV, r²SCAN+rVV10 and HSE06-D3(BJ) gave no barrier, and CCSD(T) on r²SCAN+rVV10's paths was 67% too low, so all missed our mark. The highest step of one atom's removal didn't predict the measured activation energies of eight whole etches of Si and SiO₂, and missed our mark. Three of those, all by halogens or their atoms, had a stage for which no path to a stable product was found, and the other five were off by 0.8 eV on average (about 80%). These checks, and any counts of repeated searches, are from calculations in our DFT code, another code. The quickest 26 of 28 steps that were searched afresh in both codes had the same sort of outcome, though in one a search found only a part of the path. Their r²SCAN+rVV10 barriers and other energies differed by a mean 0.018 eV (under 2%), and by at most 0.05 eV but for two reaction energies (0.13 and 0.28 eV), whose searches probably found different products. The other 2 weren't compared.", "In a random 44 steps with a whole barrier, a harder search from another seed moved that by a mean 0.04 eV (3%), and lowered no highest saddle by over 0.05 eV, but in two it found only a barrier 0.3 or 0.5 eV (5 or 48%) higher. Of eight with a partial or stray path, it lowered one by 1.05 eV (75% of those barriers' mean). Of 11 with no barrier, it gave a saddle in one. ", "Energies are electronic ones, extrapolated to no smearing, with no zero-point, thermal or entropy terms and no spin–orbit coupling. They hold for this slab and coverage, and the slab's size wasn't varied for this case."], "doubts": ["Semilocal DFT spreads an unpaired electron too widely, which usually lowers a radical's barriers, and can remove them.", "The alloy is one random arrangement, with each layer half Ge and every dimer Si–Ge, whereas Ge gathers at a real face."], "reacting_bonds": {"mechanism_searched": "The radical binds to the reacting Ge atom, and the bond parts. An attack on the bond's other atom is another step.", "site_and_mechanism": "directly", "bonds_to_form": ["Ge54–H81"], "bonds_to_break": ["Ge54–Si43"]}, "outcome": "No barrier was found along this path. DFT followed it to the reacted state. It starts 0.06 eV below the reactants apart, with the gas's nearest atom 2.4 Å from one of the surface's. The etchant was led in along one line, and was let go 2.0 Å from the atom at which it was aimed. From any point to a later one the energy rose by no more than 0.01 eV. A free etchant may well be drawn to another atom first.", "values": [{"quantity": "barrier from the path's start to its end", "definition": "No saddle was found, in r²SCAN+rVV10. The other methods didn't test that.", "eV": {"r²SCAN+rVV10": 0.0}}, {"quantity": "reaction energy", "definition": "The energy of the path's end less that of the reactants apart. It's negative where the step releases energy. The product is the minimum in which this path ends, and may not be the lowest.", "eV": {"r²SCAN+rVV10": -0.89, "HSE06-D3(BJ)": -0.84, "rev-vdW-DF2": -1.0, "RPBE": -0.81, "ωB97M-V on a cluster": -0.85}, "agreement": "The slab's 3 methods with dispersion agree on the sign, and span 0.16 eV, or 18% of r²SCAN+rVV10's value. RPBE, without dispersion, has the same sign as r²SCAN+rVV10.", "zero_point_term_to_add_eV": {"r²SCAN+rVV10": 0.18}}], "notes": ["A separate search over sites and conformers found no product of this equation alone that lies more than 0.05 eV below this path's."], "states": {"about": "All of these are r²SCAN+rVV10's, unless a key names another method. An atom's number is its place in the cell, and a bonded neighbour is any atom within about 1.3 times the sum of the covalent radii, which at a saddle can be a mere contact. Energies count from the surface before the step, with any arriving gas far away. Stiff vibrations are the harmonic ones above 1300 cm⁻¹, of the atoms around the reacting bonds alone. An atom's moment is that within its Voronoi cell. A slab's gap and edges are those of the whole thin slab at its k-points, surface states and underside included, so they aren't the material's own. Those points omit Γ, so they can overstate even the slab's gap, and serve only to compare states. The dipole is the whole cell's, and is positive where its positive end is on top. Bader's charges are left out where their basins were doubtful, and on a slab with covalent bonds between like atoms, where their signs can mislead. Hirshfeld's are on another scale, and are usually several times smaller. ", "in_order": [{"state": "the surface before the step", "is": "a minimum", "lengths_Å": {"Ge54–Si43": 2.4}, "stiff_vibrations_per_cm": [2058, 2154, 2158], "bonded_neighbours_Å": {"Si43": "Si51 2.34, Si35 2.36, Si34 2.39, Ge54 2.40", "Ge54": "H78 1.54, Si43 2.40, Si55 2.46, Ge46 2.44"}, "hirshfeld_charges_e": {"Si43": 0.0, "Ge54": 0.06}, "gap_eV": {"r²SCAN+rVV10": 1.68, "HSE06-D3(BJ)": 2.07}, "band_edges_from_the_vacuum_eV": {"r²SCAN+rVV10": {"highest_filled": -5.06, "lowest_empty": -3.38}, "HSE06-D3(BJ)": {"highest_filled": -5.26, "lowest_empty": -3.19}}, "dipole_e_Å": 0.01}, {"state": "the arriving gas", "is": "an atom of H", "bonded_neighbours_Å": {"H81": "none"}, "hirshfeld_charges_e": {"H81": 0.0}, "moments_muB": {"molecule": 1.0, "H81": 1.0}}, {"state": "the path's start", "is": "no minimum, but the outer end of the line along which the etchant was led", "energy_eV": -0.06, "lengths_Å": {"Ge54–H81": 3.53, "Ge54–Si43": 2.4}}, {"state": "the path's end", "is": "a minimum", "energy_eV": -0.89, "lengths_Å": {"Ge54–H81": 1.55, "Ge54–Si43": 3.41}, "stiff_vibrations_per_cm": [2017, 2092, 2149, 2160], "bonded_neighbours_Å": {"Si43": "Si51 2.33, Si35 2.33, Si34 2.34", "Ge54": "H78 1.53, H81 1.55, Si55 2.42, Ge46 2.48", "H81": "Ge54 1.55"}, "hirshfeld_charges_e": {"Si43": 0.02, "Ge54": 0.11, "H81": -0.07}, "moments_muB": {"cell": 1.0, "Si43": 0.58}, "gap_eV": {"r²SCAN+rVV10": 0.84, "HSE06-D3(BJ)": 1.14}, "dipole_e_Å": -0.02}]}, "structures": {"about": "Positions in Å of the reacting groups and the atoms that hold them, with the vacuum along +z. The minima and saddles are r²SCAN+rVV10's. The slab is periodic in its plane, so two bonded atoms may be printed a cell apart.", "the path's start": "Si34 5.54 8.31 12.64; Si35 2.77 11.06 12.35; Si43 4.08 9.78 13.84; Ge46 1.29 6.99 13.92; Si51 4.99 11.53 15.11; Ge54 2.26 8.88 15.12; Si55 0.51 10.59 15.07; H78 2.66 8.54 16.57; H81 1.18 7.62 18.24", "the path's end": "Si34 5.58 8.29 12.60; Si35 2.75 11.02 12.37; Si43 4.19 9.80 13.73; Ge46 1.28 7.05 14.01; Si51 4.99 11.48 15.12; Ge54 1.65 8.76 15.77; Si55 0.33 10.70 15.14; H78 3.06 9.04 16.29; H81 0.87 8.16 16.96"}, "run_times": ["search for the step's paths with the learned potential PET-MAD and D3(BJ), 2 runs (81 atoms): 244 to 1,659 s each on 16 vCPUs (AMD EPYC).", "starts for a second search with the learned potential PET-MAD and D3(BJ), 2 runs (81 atoms): 86 to 127 s each on 8 vCPUs (AMD EPYC, Intel Xeon).", "searches for saddles and their ends with a learned potential, and not DFT, 2 runs (81 atoms): 17 to 34 s each on one shared H100.", "search for the lowest product with the learned potential PET-MAD and D3(BJ) (81 atoms): 179 s on 16 vCPUs (AMD EPYC).", "single points of a molecule or a capped cluster in HSE06-D3(BJ), ωB97M-V, r²SCAN+rVV10, in a triple-zeta basis, in PySCF, 4 runs (25 to 29 atoms): 275 to 784 s each on 16 vCPUs (AMD EPYC, Intel Xeon).", "single points of a molecule or a capped cluster in HSE06-D3(BJ), ωB97M-V, r²SCAN+rVV10, in a triple-zeta basis, in PySCF (1 atoms): 7 s on 8 vCPUs (Intel Xeon).", "search for open lines to the bond with the learned potential PET-MAD and D3(BJ) (81 atoms): 143 s on 16 vCPUs (Intel Xeon).", "first guesses at the step's saddles with the learned potential PET-MAD and D3(BJ) (81 atoms): 112 s on 16 vCPUs (Intel Xeon).", "relaxations with a learned potential, and not DFT (81 atoms): 11 s on one shared H100.", "checks of the proposed structures with the learned potential PET-MAD and D3(BJ) (81 atoms): 14 s on 8 vCPUs (AMD EPYC).", "search for an intact product with the learned potential PET-MAD and D3(BJ) (81 atoms): 360 s on 16 vCPUs (AMD EPYC)."]}